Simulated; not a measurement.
{"formula": "Al4SbAs3", "space_group": "P-43m", "property": "point defect", "of": {"defect": "Mn on Al's site"}, "method": {"name": "HSE06 supercell at one k-point, with the atoms held where r²SCAN+rVV10 left them after a search in PBEsol, and corrected for its size", "program": "VASP 6.6.1, with our DFT code for the band gap and the permittivities, and pydefect 0.10.1 for the correction", "known_error": "Twelve levels of V to Ni in five semiconductors, none an oxide or halide, lay 0.2 eV too near the valence band on average and up to 0.75."}, "notes": ["Charges from +4 to −2 were calculated, in a supercell of 48 atoms whose images lie 10.0 Å apart. There, at one mean-value k-point, away from Γ, VASP relaxed 36 defect structures with PBEsol, and then, with r²SCAN+rVV10, the best at each charge that the defect held. A relaxation stops, often at its first step in the second functional, once it is predicted to gain under 4 meV more in the first or 8 meV in the second, and that gain is counted. One that runs out of steps may have up to 50 meV left. The size correction (after Kumagai and Oba) uses a static permittivity of 10.7.", "Where Mn has a partly filled d or f shell, its levels are less sure, since its structures and spins are r²SCAN's, and a hybrid too can misplace such a shell.", "Only the nearest neighbours are listed, so longer bonds may be left out.", "The remaining notes are on the crystal's structure and ground state.", "Without spin–orbit coupling, a narrow gap in r²SCAN+rVV10 of a compound of Sb, Te, Hg or Tl can be too wide as well as too narrow.", "With spin–orbit coupling a gap in r²SCAN+rVV10 is usually too narrow, so it needn't be nearer the real one than the gap without."], "values": {"host_band_gap_eV": 1.36, "stable_charges": [0, -1], "transition_levels": [{"charges": "0/-1", "above_valence_band_eV": 0.44, "below_conduction_band_eV": 0.92}]}, "structure": {"cell": {"a": 5.79}, "sites": [["Al", "4e", 0.2591, 0.2591, 0.2591], ["Sb", "1a", 0, 0, 0], ["As", "3c", 0, 0.5, 0.5]], "relaxed_in": "r²SCAN+rVV10", "starting_structure": "an ordered model of a disordered alloy, made by putting other elements into a structure from the Materials Project or the Crystallography Open Database and relaxing it with the learned potential PET-OMat"}, "ground_state": {"method": "r²SCAN+rVV10", "program": "our DFT code", "energy_above_hull_meV_per_atom": 30, "magnetic_order": "none"}, "repeats": [{"of": "the study of a defect in HSE06", "report": ["Our DFT code repeated one HSE06 run for each charge that counts, on the structure that was picked from VASP's runs, with its own PAW files. Counting from the valence-band top, it has (0/−1) at 0.45 eV (0.44 eV). VASP's values are in brackets. The gap, the step from the supercell's k-point to the true valence-band top and the permittivity weren't repeated. Our DFT code's orbitals weren't examined, so VASP's runs decide which states count.", "VASP finds no donor level, and the states that our DFT code repeated give none."], "run_times": {"this_calculation": ["Our DFT code, HSE06 single point, 5 runs (48 atoms, 1 k-point): from 37 s to 1.8 min (spin-polarised, charged cell) on 16 vCPUs (AMD EPYC), summing to 7.0 min.", "pydefect, finite-size charge corrections, 3 runs: 2 s each on 4 vCPUs (Intel Xeon), summing to 6 s.", "Our DFT code, r²SCAN+rVV10 single point with band energies (8 atoms, 5×5×5 k-mesh, bands at 26 k-points): 10 s on 4 vCPUs (AMD EPYC).", "Together these used 1.9 vCPU-hours."]}}], "notes_on_the_results": {"notes": ["VASP then ran HSE06 on four of the defect's structures and on the perfect cell, with the atoms held. Those are the states that were stable in r²SCAN or might become so, and the hybrid hasn't tested any other charge. The valence-band top is the perfect cell's highest level, moved by r²SCAN's step from its k-point to the true top, and the gap of 1.4 eV is HSE06's by our DFT code. These values leave out spin–orbit coupling, which narrows the ground state's gap by 0.14 eV.", "As the Fermi level rises through the gap, the defect's charge goes from 0 to −1. (0/−1) lies 0.44 eV above the valence-band top and 0.92 eV below the conduction-band bottom. No positive state was found to be stable in the gap (though the crossing (+1/0) lies only 0.21 eV inside the valence band).", "Counting from the valence-band top, the study from r²SCAN+rVV10's energies, in the same gap, has (0/−1) at 0.62 eV.", "At a charge of 0, with four unpaired electrons and 90% of the atoms' spin on one Mn, it has 3 As at 2.48 Å and 1 Sb at 2.67 Å, where Al had 3 As at 2.48 Å and 1 Sb at 2.60 Å. At a charge of −1, with five unpaired electrons and 97% of the atoms' spin on one Mn, it has 3 As at 2.51 Å and 1 Sb at 2.68 Å, where Al had 3 As at 2.48 Å and 1 Sb at 2.60 Å."]}, "run_times": {"this_property": ["Our DFT code, r²SCAN single point, 2 runs (8 atoms): 7 s (54 k-points) and 8 s (256 k-points) on 4 vCPUs (AMD EPYC).", "Our DFT code, r²SCAN single point with band energies, 3 runs (8 atoms): from 5 s (54 k-points, bands at 2 k-points) to 8 s (54 k-points, bands at 19 k-points) on 4 vCPUs (AMD EPYC), summing to 19 s.", "Our DFT code, HSE06 single point with band energies (8 atoms, 5×5×5 k-mesh, bands at 1 k-point): 29 s on 16 vCPUs (AMD EPYC).", "Our DFT code, r²SCAN DFPT Γ-point phonons, permittivity and Born charges with their ground state (8 atoms, 108 k-points, 500-point k-mesh for the density and further k-points of its own for the field's response): 20 s on 16 vCPUs (AMD EPYC).", "pydefect, finite-size charge corrections, 37 runs: 2 s each on 4 vCPUs, summing to 74 s.", "Its runs, timed or not, include those on the perfect crystal, and the semilocal search for the defect's structures."]}}